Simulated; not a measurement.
{"material": "amorphous SiO₂/largely crystalline HfO₂ with an oxide layer of 75% Zr and 25% Nb", "family": "dipole layers between amorphous silica and largely crystalline hafnia", "design": {"dopant": "Nb", "codopant": "Zr", "share": 75}, "added_cations_1e14_per_cm2": {"Nb": 1.81, "Zr": 5.44}, "method": "Learned potentials made this structure. NEP89 quenched the two films, and PET-MAD relaxed them, and then, with every mass set to 25 u, melted the middle of the stack at 5000 K, held it at 3200 K for 4.5 ps, cooled it to 1400 K in 9 ps and then to 100 K, and relaxed it. r²SCAN at 500 eV (PAW, Γ point, dipole correction) then relaxed it for up to 12 steps, towards 0.12 eV/Å. Atoms tagged 0 stayed where the potentials put them, and those tagged 2 moved as one body. The undoped stacks' and crystalline oxides' values were calculated beforehand in the DFT code, with the same PAW files. A threshold shift is the vacuum step of a blank, which is the same stack with a layer of HfO₂, less this stack's.", "check_against_measurements": "This method missed its check: for six elements, differences between mean shifts were 0.32 V off, where 0.25 was allowed and predicting no change gives 0.44. That supports a large change's direction, and not its size. The other quantities are unchecked. No measured shift was compared for Nb. No measured shift was compared for Zr.", "limits": "There is no silicon channel, gate metal or fixed charge, and the layer was put at the interface by hand. The potentials have no explicit long-range electrostatics. PET-MAD's energies favour large dipoles more than r²SCAN's do, so it probably exaggerates differences between layers. The slab's free faces can set its gap. The melt's height is fixed by an assumed volume for each oxide, which the added thickness mostly repeats.", "note": "This is one small glass. Its step scatters from glass to glass by 0.6 to 1.2 V, depending on the layer, so only the mean of many is a prediction. A state's shares are as the DFT code divides it among the atoms, and another division would give other shares.", "zero_of_the_shifts": "The blank only adds HfO₂ to HfO₂, which should shift nothing, yet its vacuum step lies 0.26 ± 0.05 V from that of the stack with no layer, for an unknown cause. So the zero of these shifts is unsure by about that much, and those from the blank were mostly more negative than the measured ones. This layer's mean shift is negative from the blank and positive from the stack with no layer, so the calculation doesn't show which way it moves a threshold.", "threshold_shift_of_all_cells_V": {"mean": -0.087, "standard_error": 0.065, "cells": 128, "mean_from_the_stack_with_no_layer": 0.178}, "r2SCAN": {"vacuum_step_hafnia_less_silica_eV": -2.569, "slab_gap_eV": 3.612, "highest_filled_state_shares": {"Si": 0.03, "O": 0.96, "Hf": 0.0, "Zr": 0.01, "Nb": 0.0}, "lowest_empty_state_shares": {"Si": 0.0, "O": 0.46, "Hf": 0.53, "Zr": 0.01, "Nb": 0.01}, "threshold_shift_V": 1.029, "largest_force_left_eV_per_angstrom": 0.136, "dopants": {"Nb": {"effective_coordination_number": 4.22, "oxygen_bond_angstrom": 1.875, "share_of_its_oxygens_on_Si": 0.22, "share_of_its_oxygens_on_Hf": 0.44}, "Zr": {"effective_coordination_number": 4.97, "oxygen_bond_angstrom": 2.074, "share_of_its_oxygens_on_Si": 0.27, "share_of_its_oxygens_on_Hf": 0.67}}, "Si_O_Si_bridges": 42, "oxygens_on_one_Si": 12, "O_O_bonds": 0}, "structure_from_the_learned_potentials": {"cell_angstrom": [10.5, 10.5, 30.0], "elements": "Si O Si O O O O Si Si Si O Si Si O O O O O Si O O O Si Si O O Si O O Si Si O Si O O O O O Si O O Si O O O O O Si Si O O O O Si Si O O O O O O Si Si O O O O Si O Si O O O Hf Hf O Hf Hf O Hf Hf O O O O O O O O O Hf Hf Hf O O O O O O O Hf Hf Hf Hf O O O O Hf O O O Hf O O Hf O O O O O Hf O O O O O Hf O O O O Hf O Hf Hf Hf Hf O O O O O Hf O Zr O O Zr Nb Zr Zr O O Zr O Zr O Nb O O O O O O O O O O", "tags": "1111100100001101100111010101011000010011100001010010110000011100101110112221112112112111112221111212111212121111121222121121221211121111121112211111111111111111111111111", "positions_angstrom": [[6.282, 6.632, 9.876], [9.387, 7.988, 10.577], [10.472, 2.617, 12.76], [3.725, 1.497, 12.425], [7.073, 0.677, 9.582], [4.228, 0.771, 6.219], [3.615, 0.023, 8.573], [10.182, 6.595, 10.317], [8.544, 1.323, 6.334], [1.654, 8.799, 6.839], [7.317, 7.693, 6.316], [6.32, 3.353, 6.371], [7.616, 2.998, 11.903], [9.002, 2.217, 12.197], [10.498, 6.438, 8.76], [3.187, 3.922, 10.439], [7.0, 6.419, 11.287], [3.289, 8.769, 6.67], [4.272, 9.977, 7.188], [5.674, 8.143, 10.184], [0.835, 9.291, 11.779], [8.97, 6.741, 13.064], [1.027, 1.058, 6.05], [6.438, 2.172, 9.377], [3.034, 5.487, 8.236], [5.057, 2.013, 10.218], [7.544, 6.204, 6.958], [0.896, 6.561, 11.347], [8.376, 9.32, 8.199], [5.166, 1.45, 11.742], [8.977, 6.983, 14.649], [3.107, 3.1, 7.345], [0.102, 6.146, 7.18], [7.594, 2.522, 5.786], [7.888, 10.376, 5.919], [5.829, 8.36, 12.991], [9.104, 5.886, 6.651], [1.35, 9.315, 8.38], [1.875, 2.95, 10.346], [9.611, 0.035, 10.276], [9.264, 5.354, 10.812], [2.081, 4.222, 7.88], [1.308, 1.248, 7.656], [0.946, 4.78, 6.873], [2.177, 1.953, 5.272], [0.95, 3.193, 11.61], [8.712, 1.345, 7.979], [5.246, 8.931, 11.586], [7.343, 9.203, 6.919], [6.665, 4.953, 6.378], [8.55, 5.572, 15.332], [1.139, 9.95, 5.792], [5.826, 10.456, 11.78], [3.65, 5.373, 9.789], [8.544, 0.18, 9.103], [5.803, 9.532, 7.311], [6.145, 2.661, 7.849], [0.892, 7.412, 6.53], [7.179, 6.339, 8.537], [6.324, 2.267, 12.55], [1.165, 3.553, 9.04], [9.712, 9.34, 11.425], [2.012, 0.276, 8.767], [4.918, 3.121, 5.534], [10.307, 3.831, 13.837], [10.025, 1.533, 5.69], [1.956, 1.222, 10.173], [8.243, 5.745, 12.0], [5.245, 5.4, 9.661], [3.613, 2.255, 6.045], [3.336, 6.64, 10.699], [8.651, 9.574, 12.612], [2.058, 9.424, 22.879], [9.064, 7.753, 24.01], [0.325, 5.316, 22.401], [9.506, 9.926, 18.318], [9.124, 2.467, 21.745], [0.428, 0.465, 19.583], [9.074, 4.327, 22.907], [4.011, 3.83, 19.214], [5.429, 7.064, 19.931], [7.315, 6.508, 24.137], [2.226, 3.969, 18.367], [7.322, 3.373, 21.522], [5.562, 1.361, 23.584], [3.221, 6.546, 13.557], [7.316, 5.859, 20.397], [7.011, 0.792, 21.525], [1.327, 7.152, 18.264], [3.911, 8.433, 20.178], [3.805, 0.025, 23.416], [7.306, 0.025, 23.428], [5.562, 7.761, 24.003], [5.355, 5.209, 18.882], [3.974, 0.824, 21.561], [0.29, 5.832, 20.348], [2.494, 9.404, 13.896], [3.817, 8.947, 24.72], [0.551, 0.877, 21.618], [9.065, 1.357, 23.6], [2.667, 9.907, 15.838], [3.666, 10.407, 19.606], [5.515, 0.942, 17.119], [3.825, 5.32, 22.4], [3.781, 10.381, 17.521], [2.064, 1.361, 23.582], [7.482, 4.715, 17.466], [2.053, 6.854, 22.203], [7.045, 6.532, 16.823], [0.038, 8.508, 20.484], [7.426, 8.57, 20.247], [5.621, 0.087, 19.083], [2.116, 2.343, 21.819], [5.575, 4.333, 22.897], [0.187, 2.053, 18.417], [0.304, 0.023, 23.427], [5.555, 6.853, 22.197], [3.814, 6.506, 24.14], [3.808, 3.421, 21.279], [0.31, 8.943, 24.728], [8.378, 2.608, 15.856], [7.566, 10.468, 19.573], [7.304, 8.946, 24.728], [2.351, 1.556, 19.845], [2.074, 4.331, 22.898], [0.315, 6.502, 24.146], [5.678, 2.684, 19.718], [7.33, 5.317, 22.399], [8.998, 3.678, 19.769], [9.067, 1.08, 20.268], [1.868, 9.54, 19.298], [5.564, 9.426, 22.868], [2.196, 0.242, 12.51], [0.833, 10.02, 16.543], [0.28, 4.085, 18.987], [9.003, 7.354, 20.136], [5.591, 2.374, 21.844], [2.061, 7.756, 24.008], [7.5, 1.05, 17.758], [10.328, 7.506, 15.346], [0.449, 3.378, 21.274], [9.068, 6.85, 22.202], [9.058, 9.42, 22.882], [1.873, 7.59, 20.122], [3.59, 5.871, 20.401], [7.157, 9.61, 14.06], [8.875, 7.22, 18.052], [8.68, 10.352, 15.287], [9.438, 0.912, 16.655], [9.594, 3.894, 15.619], [2.397, 2.886, 16.445], [0.02, 8.192, 17.251], [2.77, 4.651, 15.644], [0.721, 1.292, 13.277], [2.348, 7.608, 12.09], [5.415, 6.102, 15.689], [7.145, 4.054, 19.236], [10.341, 4.694, 17.188], [3.62, 6.308, 15.32], [3.603, 9.186, 11.513], [7.722, 4.4, 12.702], [7.388, 3.159, 10.287], [3.029, 7.846, 16.14], [7.676, 7.864, 15.18], [5.867, 0.045, 15.392], [4.345, 2.658, 17.444], [0.441, 2.415, 15.954], [3.006, 1.336, 15.43], [6.028, 7.588, 18.128]]}, "structure_after_r2SCAN": {"cell_angstrom": [10.5, 10.5, 30.0], "elements": "Si O Si O O O O Si Si Si O Si Si O O O O O Si O O O Si Si O O Si O O Si Si O Si O O O O O Si O O Si O O O O O Si Si O O O O Si Si O O O O O O Si Si O O O O Si O Si O O O Hf Hf O Hf Hf O Hf Hf O O O O O O O O O Hf Hf Hf O O O O O O O Hf Hf Hf Hf O O O O Hf O O O Hf O O Hf O O O O O Hf O O O O O Hf O O O O Hf O Hf Hf Hf Hf O O O O O Hf O Zr O O Zr Nb Zr Zr O O Zr O Zr O Nb O O O O O O O O O O", "tags": "1111100100001101100111010101011000010011100001010010110000011100101110112221112112112111112221111212111212121111121222121121221211121111121112211111111111111111111111111", "positions_angstrom": [[6.233, 6.503, 9.843], [9.358, 7.85, 10.621], [10.45, 2.331, 12.674], [3.685, 1.198, 12.45], [7.065, 0.653, 9.57], [4.228, 0.771, 6.219], [3.615, 0.023, 8.573], [10.121, 6.461, 10.302], [8.544, 1.323, 6.334], [1.654, 8.799, 6.839], [7.317, 7.693, 6.316], [6.32, 3.353, 6.371], [7.547, 2.783, 11.866], [8.954, 2.026, 12.129], [10.498, 6.438, 8.76], [3.155, 3.838, 10.457], [6.932, 6.281, 11.272], [3.289, 8.769, 6.67], [4.272, 9.977, 7.188], [5.562, 7.974, 10.134], [0.822, 9.105, 11.842], [8.856, 6.428, 13.11], [1.027, 1.058, 6.05], [6.372, 2.12, 9.362], [3.034, 5.487, 8.236], [4.99, 1.916, 10.198], [7.544, 6.204, 6.958], [0.823, 6.299, 11.341], [8.376, 9.32, 8.199], [5.091, 1.226, 11.674], [8.893, 6.234, 14.702], [3.107, 3.1, 7.345], [0.102, 6.146, 7.18], [7.594, 2.522, 5.786], [7.888, 10.376, 5.919], [5.783, 8.104, 12.91], [9.104, 5.886, 6.651], [1.35, 9.315, 8.38], [1.826, 2.879, 10.337], [9.582, -0.072, 10.3], [9.172, 5.212, 10.725], [2.081, 4.222, 7.88], [1.308, 1.248, 7.656], [0.946, 4.78, 6.873], [2.177, 1.953, 5.272], [0.882, 3.103, 11.616], [8.712, 1.345, 7.979], [5.148, 8.73, 11.54], [7.343, 9.203, 6.919], [6.665, 4.953, 6.378], [8.474, 4.744, 15.225], [1.139, 9.95, 5.792], [5.706, 10.237, 11.566], [3.648, 5.261, 9.777], [8.544, 0.18, 9.103], [5.803, 9.532, 7.311], [6.145, 2.661, 7.849], [0.892, 7.412, 6.53], [7.179, 6.339, 8.537], [6.269, 2.019, 12.494], [1.151, 3.577, 9.049], [9.724, 9.216, 11.43], [2.012, 0.276, 8.767], [4.918, 3.121, 5.534], [10.293, 3.303, 13.987], [10.025, 1.533, 5.69], [1.924, 1.218, 10.125], [8.153, 5.524, 11.926], [5.243, 5.241, 9.612], [3.613, 2.255, 6.045], [3.353, 6.516, 10.705], [8.604, 9.376, 12.599], [1.961, 8.036, 22.698], [8.967, 6.364, 23.829], [0.228, 3.928, 22.22], [9.24, 8.795, 18.19], [8.976, 1.128, 21.593], [0.366, -0.858, 19.399], [8.977, 2.938, 22.726], [3.879, 2.54, 19.04], [5.361, 5.65, 19.79], [7.218, 5.119, 23.956], [2.11, 2.698, 18.122], [7.176, 1.988, 21.277], [5.465, -0.028, 23.403], [3.154, 5.898, 13.441], [7.238, 4.506, 20.235], [6.895, -0.582, 21.344], [1.33, 5.836, 18.106], [3.86, 7.092, 19.991], [3.708, -1.363, 23.236], [7.209, -1.364, 23.247], [5.465, 6.373, 23.822], [5.351, 3.795, 18.774], [3.881, -0.574, 21.372], [0.246, 4.478, 20.215], [2.235, 8.531, 13.926], [3.72, 7.559, 24.539], [0.559, -0.585, 21.43], [8.968, -0.032, 23.419], [2.479, 8.872, 15.85], [3.647, 9.086, 19.408], [5.494, 0.011, 17.119], [3.728, 3.931, 22.219], [3.658, 9.542, 17.38], [1.967, -0.028, 23.401], [7.419, 3.52, 17.198], [1.956, 5.465, 22.022], [6.915, 5.41, 16.636], [-0.085, 7.16, 20.069], [7.375, 7.281, 20.152], [5.632, -1.32, 18.761], [2.015, 0.95, 21.64], [5.478, 2.945, 22.716], [0.035, 0.796, 18.364], [0.207, -1.366, 23.246], [5.458, 5.464, 22.016], [3.717, 5.117, 23.959], [3.701, 2.06, 21.119], [0.213, 7.554, 24.547], [8.369, 1.546, 15.615], [7.522, 9.152, 19.435], [7.207, 7.557, 24.547], [2.28, 0.247, 19.66], [1.977, 2.942, 22.717], [0.218, 5.113, 23.965], [5.421, 1.227, 19.46], [7.233, 3.929, 22.218], [8.874, 2.434, 19.63], [9.033, -0.292, 20.22], [1.85, 8.221, 19.121], [5.466, 8.037, 22.687], [2.275, -0.144, 12.912], [0.754, 9.033, 16.749], [0.202, 2.786, 18.895], [8.832, 5.963, 19.961], [5.468, 0.989, 21.647], [1.964, 6.368, 23.827], [7.438, 0.434, 17.899], [10.27, 6.613, 15.435], [0.333, 1.976, 21.115], [8.97, 5.461, 22.021], [8.961, 8.032, 22.701], [1.834, 6.252, 19.937], [3.486, 4.491, 20.199], [7.287, 8.863, 14.055], [8.766, 6.036, 17.921], [8.865, 9.273, 15.306], [9.408, 0.003, 16.615], [9.405, 3.021, 15.635], [2.359, 1.954, 16.127], [-0.049, 7.068, 17.37], [2.634, 3.738, 15.378], [0.698, 0.994, 13.116], [2.265, 7.292, 12.134], [5.301, 5.113, 15.478], [7.088, 2.507, 18.84], [10.116, 3.649, 17.264], [3.505, 5.409, 15.128], [3.511, 8.956, 11.697], [7.652, 4.188, 12.656], [7.316, 3.091, 10.284], [2.987, 6.908, 16.106], [7.546, 7.004, 15.277], [6.034, -0.681, 15.407], [4.29, 1.683, 17.109], [0.382, 1.528, 15.95], [2.742, 0.284, 15.02], [5.913, 6.299, 18.052]]}, "run_times": ["melt and quench of 2 cells with the learned potential PET-MAD, 64 runs (169 atoms): 2,537 to 5,374 s each on 4 vCPUs (AMD EPYC, Intel Xeon).", "r²SCAN relaxation, 128 runs (169 atoms): 93 to 1,081 s each on 16 vCPUs (AMD EPYC, Intel Xeon).", "HSE06 single point, 4 runs (169 atoms): 486 to 819 s each on 16 vCPUs (AMD EPYC, Intel Xeon)."]}